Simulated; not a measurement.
{"formula": "Ca3TeO6", "space_group": "R-3", "property": "orbital make-up of the electronic states", "method": {"name": "r²SCAN, with Löwdin's projections of the states", "program": "our DFT code", "known_error": "In our tests on 61 crystals, our DFT code and VASP agreed within 0.05 eV on a centre and 1 point on a share nine times in ten, but another choice of orbitals often changes a share by 10 to 60% of itself, and typically moves a centre by 0.1 eV, or by 0.3 for an early metal's d and 0.7 for a metal's p."}, "notes": ["Our DFT code projects the states on free atoms' orbitals, made orthogonal by Löwdin's method, and our own script averages over energy, so counts and shares are approximate.", "A shell's centre is the mean energy of the middle 80% of its filled states, over all its element's atoms, and its marks are the means around their 10% and 90% points. Its count includes its share of the bonds, so a formally empty shell has one too.", "What a shell has below the lowest energy that is counted, as in the 2s bands of N, O and F, is left out, so its count can be short.", "Energies are from the valence-band top, and states are counted down to −12 eV, or −17 for Te 5s. A shell may have gaps between its marks, so its centre is a mean and needn't be a level. Weight in a distant band can pull a mark far out, and the centre too.", "The shares of the highest filled and the lowest empty state are means over any states that are degenerate with them. Those within 0.3 eV can differ, since a flatter band nearby can outweigh that state.", "The empty d shell of Ca is projected on for the shares, and not for the counts.", "The d shell of Ca is wide enough to take in part of the neighbours' states, so its weight in the filled states can be too high.", "These states are calculated without spin–orbit coupling, which would split Te 5p.", "The remaining notes are on the crystal's structure and ground state.", "The gap in r²SCAN is typically 20 to 30% too narrow, by our tests."], "caution": "Some of these results are doubtful; see the notes after them.", "values": {"filled_shells": {"Te 5s": {"electrons_per_atom": 0.7, "centre_eV": -8.57, "lower_mark_eV": -8.7, "upper_mark_eV": -8.4}, "Te 5p": {"electrons_per_atom": 1.2, "centre_eV": -4.63, "lower_mark_eV": -4.8, "upper_mark_eV": -4.4}, "O 2p": {"electrons_per_atom": 5.2, "centre_eV": -1.68, "lower_mark_eV": -4.4, "upper_mark_eV": -0.3}}, "shares_within_0.3_eV_of_the_valence_band_top_percent": {"O 2p": 95, "Ca 3d": 3, "the rest": 2}, "shares_within_0.3_eV_of_the_conduction_band_bottom_percent": {"O 2p": 28, "Te 5s": 22, "Ca 3d": 9, "the rest": 41}, "shares_of_the_highest_filled_state_percent": {"O 2p": 97, "Ca 3d": 1, "the rest": 1}, "shares_of_the_lowest_empty_state_percent": {"O 2p": 25, "Te 5s": 20, "Ca 3d": 7, "the rest": 49}}, "structure": {"cell": {"a": 9.392, "c": 11.05}, "sites": [["Ca", "18f", 0.0389, 0.2684, 0.2085], ["Te", "3a", 0, 0, 0], ["Te", "3b", 0, 0, 0.5], ["O", "18f", 0.0262, 0.1767, 0.8955], ["O", "18f", 0.0287, 0.1863, 0.4047]], "relaxed_in": "r²SCAN", "starting_structure": "a calculated one from the Open Quantum Materials Database"}, "ground_state": {"method": "r²SCAN", "program": "our DFT code", "energy_above_hull_meV_per_atom": 0, "magnetic_order": "none"}, "notes_on_the_results": {"notes": ["The rest of the states lies in shells that aren't named, such as most elements' outer s, or in no orbital, as between the atoms. At the conduction-band bottom it is so large that the named shells are a poor description. Most metals' empty p shells aren't projected on, so their neighbours' counts and shares take in part of that weight."]}, "run_times": {"this_property": ["Our DFT code, r²SCAN single point with density of states, 2 runs (20 atoms, 4×4×4 k-mesh, 9×9×9 k-mesh for the density of states): 24 to 26 s each on 16 vCPUs (AMD EPYC).", "Of these, the runs added for the analysis of the shells (methods run: r²SCAN) used 6.4 vCPU-minutes.", "Of these, the runs added for the analysis of the band edges (methods run: r²SCAN) used 6.9 vCPU-minutes.", "A calculation may also rest on runs that weren't added for it."]}}